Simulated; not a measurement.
{"material": "Pt2CuIn", "space_group": "P4/mmm (123)", "method": "Plane-wave PAW DFT in our DFT code, on a perfect, fully ordered crystal, which may really be disordered, or stable only at another pressure or temperature. The main method, r²SCAN, relaxed it at 0 K within its space group, and searched its primitive cell for a lower electronic or magnetic state. Its Fermi surface is in r²SCAN, PBEsol, LAK (the meta-GGA of Lebeda, Aschebrock and Kümmel), HSE06 and r²SCAN with spin–orbit coupling, all from that structure and any moments, with no further search. Spin–orbit coupling is left out unless it's named. The interpolated bands were cut into sheets at a row of energies, for a thermal mean at 295 K, and Chambers's formula was summed over the electrons' semiclassical orbits on them, without magnetic breakdown. Except in any section on phonons, the scattering isn't calculated. Every state is assumed to have either the same mean free path λ or the same relaxation time, whose size then cancels from the weak-field Hall coefficient. In r²SCAN, LAK and HSE06 the sheets are the program's coarser ones, since the run with the usual ones failed. The Hall tensors for assumed scattering in r²SCAN, LAK and HSE06, at 295 K, and any bands' parts of them, come instead from further runs, in which our own code summed the weak-field limit of Chambers's formula over the sheets' triangles, with no orbits. Those sheets were cut at the usual accuracy, though in r²SCAN and LAK without the program's optional refinement.", "definitions": "The Hall tensor R is that of E = (R B) × J, and is negative for electrons. Its mean is a third of its trace. The Hall density is 1/|eR|, from that mean, and counts the carriers only for a single round pocket. ρλ is the resistivity times an equal path, and its mean is that of the mean conductivity. The Hall mobility is the size of the mean R over the mean resistivity, so in an anisotropic metal it mixes directions. It's left out where the anisotropy is extreme, or puts it above the mobility for every choice of axes. The ballistic conductance is per area of the named plane. x lies along a, y in the plane of a and b, and z at right angles to both.", "tests": "Our tests, as shares of a Hall tensor's largest component (or of 0.5e-10 m³/C, if that is more), for assumed scattering: in the main method, finer meshes and sheets moved about 4,000 metals' tensors at 0 K by a median 0.3%, about one in 100 by over 10%, and the worst by 56%. Our own sum over the triangles stands in for the orbits where the usual sheets failed, where ρλ differs over tenfold between directions, or where the tensors at 0 and 295 K lie very far apart. In PBEsol, VASP with BoltzTraP2 repeated 131 cells of up to 8 atoms within a median 2.5% for equal paths and 5% for equal times, though a tenth were over about 20% off, and the worst 73%. The finer settings moved the mean transverse magnetoresistance at 100 T nm by a median 0.3% of itself and up to 20%, where it's over 0.001%. HSE06's k-mesh is twice as coarse as the others', and neither it nor the phonons' meshes were tested.", "lab_check": "Our Hall coefficients missed their lab check, which was fixed beforehand for equal paths. In 15 nonmagnetic compounds at room temperature, two of them silicides and none an aluminide, the main method's differed from the measured ones by a median 59%, with one sign wrong, and 5 of 14 elements' signs were wrong too. For equal times the compounds' differed by 57%, with no sign wrong. With the phonons' own scattering they differed by 39%, with no sign wrong, in the 14 that gave a value. Most of the measurements are of films or were read off figures, and three doubtful ones were left out. Other studies of three of our worst misses, which we looked for only afterwards, differ from those used by up to tenfold and lie nearer to ours, so these figures may overstate our errors up to twofold.", "with_the_phonons'_scattering": {"method": "The linearised Boltzmann equation was solved at 295 K, at each functional's own 0 K lattice and without spin–orbit coupling, with harmonic phonons and their couplings from density-functional perturbation theory. It leaves out thermal expansion, anharmonicity, defects and all other scattering. The mean free path is ρλ over the resistivity, averaged over three axes.", "by_method": {"r²SCAN": {"Hall_coefficient_1e-10_m3_C": {"field along a": 2.8, "field along c": 7.86, "mean": 4.49}, "resistivity_uohm_cm": {"along a": 8.87, "along c": 5.23, "mean": 7.2}, "mean_free_path_nm": 21.0, "Hall_mobility_cm2_V_s": 62.0, "cell_lengths_A": [4.041, 4.041, 3.776]}, "PBEsol": {"Hall_coefficient_1e-10_m3_C": {"field along a": 2.81, "field along c": 8.16, "mean": 4.59}, "resistivity_uohm_cm": {"along a": 8.83, "along c": 5.37, "mean": 7.27}, "mean_free_path_nm": 21.1, "Hall_mobility_cm2_V_s": 63.0, "cell_lengths_A": [4.009, 4.009, 3.775]}, "RPBE": {"Hall_coefficient_1e-10_m3_C": {"field along a": 2.66, "field along c": 8.64, "mean": 4.66}, "resistivity_uohm_cm": {"along a": 11.0, "along c": 6.4, "mean": 8.88}, "mean_free_path_nm": 17.9, "Hall_mobility_cm2_V_s": 52.0, "cell_lengths_A": [4.107, 4.107, 3.854]}}, "the_resistivity's_lab_check": "This method missed its lab check. At room temperature the main method differed from the measured phonon-limited resistivities of 10 compounds by a factor of 1.6 on average (7 too low). Studies of one compound can differ by 70%. It differed from 16 less certain values, most of which include defects' resistance, by a factor of 1.9 on average (15 too low)."}, "Hall_coefficient_at_295_K_for_assumed_scattering_1e-10_m3_C": {"r²SCAN": {"equal_mean_free_paths": {"field along a": 1.52, "field along c": 7.96, "mean": 3.67}, "equal_relaxation_times": {"field along a": 2.3, "field along c": 7.14, "mean": 3.91}}, "PBEsol": {"equal_mean_free_paths": {"field along a": 1.66, "field along c": 8.25, "mean": 3.86}, "equal_relaxation_times": {"field along a": 2.45, "field along c": 7.64, "mean": 4.18}}, "LAK": {"equal_mean_free_paths": {"field along a": 1.42, "field along c": 7.67, "mean": 3.5}, "equal_relaxation_times": {"field along a": 2.21, "field along c": 6.8, "mean": 3.74}}, "HSE06": {"equal_mean_free_paths": {"field along a": 1.04, "field along c": 7.04, "mean": 3.04}, "equal_relaxation_times": {"field along a": 1.61, "field along c": 5.55, "mean": 2.92}}, "r²SCAN with spin–orbit coupling": {"equal_mean_free_paths": {"field along a": 1.38, "field along c": 7.91, "mean": 3.56}, "equal_relaxation_times": {"field along a": 2.79, "field along c": 7.52, "mean": 4.37}}}, "its_mean_for_equal_paths": {"sign": "All 5 methods with a value have it positive, though they share that assumption.", "range_across_methods_1e-10_m3_C": 0.82, "as_percent_of_their_mean_size": 23.0}, "from_that_mean": {"r²SCAN": {"sign": "as of holes", "Hall_density_1e22_per_cm3": 1.7, "Hall_density_per_atom": 0.262, "Hall_mobility_for_each_nm_of_path_cm2_V_s": 2.41}, "PBEsol": {"sign": "as of holes", "Hall_density_1e22_per_cm3": 1.62, "Hall_density_per_atom": 0.249, "Hall_mobility_for_each_nm_of_path_cm2_V_s": 2.44}, "LAK": {"sign": "as of holes", "Hall_density_1e22_per_cm3": 1.78, "Hall_density_per_atom": 0.275, "Hall_mobility_for_each_nm_of_path_cm2_V_s": 2.36}, "HSE06": {"sign": "as of holes", "Hall_density_1e22_per_cm3": 2.05, "Hall_density_per_atom": 0.317, "Hall_mobility_for_each_nm_of_path_cm2_V_s": 2.22}, "r²SCAN with spin–orbit coupling": {"sign": "as of holes", "Hall_density_1e22_per_cm3": 1.76, "Hall_density_per_atom": 0.271, "Hall_mobility_for_each_nm_of_path_cm2_V_s": 2.24}}, "by_band_in_r²SCAN_for_equal_paths": {"about": "The bands near the Fermi level, upwards in energy, but for those with next to no part. Two that a screw axis sticks together on a face of the zone count as one.", "bands": [{"percent_of_the_conductivity": 2.9, "part_of_the_mean_Hall_coefficient_1e-10_m3_C": 0.682}, {"percent_of_the_conductivity": 55.4, "part_of_the_mean_Hall_coefficient_1e-10_m3_C": 5.12}, {"percent_of_the_conductivity": 31.4, "part_of_the_mean_Hall_coefficient_1e-10_m3_C": -1.22}, {"percent_of_the_conductivity": 10.3, "part_of_the_mean_Hall_coefficient_1e-10_m3_C": -0.914}]}, "magnetoresistance": {"about": "The rise of the resistivity in a field, in % and to no finer than 0.001, for equal paths. It depends only on the field times the path. A mean is over fields and currents along x, y and z. These values have no lab check.", "transverse_mean": {"r²SCAN": {"100 T nm": 2.2, "1000 T nm": 57.0}, "PBEsol": {"100 T nm": 2.2, "1000 T nm": 58.0}, "LAK": {"100 T nm": 2.1, "1000 T nm": 56.0}, "HSE06": {"100 T nm": 2.3, "1000 T nm": 54.0}, "r²SCAN with spin–orbit coupling": {"100 T nm": 1.9, "1000 T nm": 55.0}}, "longitudinal_mean": {"r²SCAN": {"100 T nm": 0.96, "1000 T nm": 21.0}, "PBEsol": {"100 T nm": 1.0, "1000 T nm": 22.0}, "LAK": {"100 T nm": 0.92, "1000 T nm": 20.0}, "HSE06": {"100 T nm": 0.92, "1000 T nm": 18.0}, "r²SCAN with spin–orbit coupling": {"100 T nm": 0.74, "1000 T nm": 19.0}}, "in_r²SCAN_at_100_T_nm": {"field along x": {"current along x": 1.1, "current along y": 3.4, "current along z": 2.2}, "field along y": {"current along x": 3.4, "current along y": 1.1, "current along z": 2.2}, "field along z": {"current along x": 0.96, "current along y": 0.96, "current along z": 0.6}}}, "Fermi_surface": {"r²SCAN": {"rho_lambda_1e-16_ohm_m2": {"along a": 18.3, "along c": 11.4, "mean": 15.2}, "mean_speed_1e5_m_s": 8.41, "ballistic_conductance_1e15_S_m2": {"(001)": 0.573, "(100)": 0.432, "(110)": 0.437, "(101)": 0.531, "(111)": 0.507}}, "PBEsol": {"rho_lambda_1e-16_ohm_m2": {"along a": 19.1, "along c": 11.8, "mean": 15.8}, "mean_speed_1e5_m_s": 7.88, "ballistic_conductance_1e15_S_m2": {"(001)": 0.555, "(100)": 0.417, "(110)": 0.418, "(101)": 0.512, "(111)": 0.487}}, "LAK": {"rho_lambda_1e-16_ohm_m2": {"along a": 17.7, "along c": 11.2, "mean": 14.8}, "mean_speed_1e5_m_s": 8.59, "ballistic_conductance_1e15_S_m2": {"(001)": 0.584, "(100)": 0.444, "(110)": 0.451, "(101)": 0.543, "(111)": 0.52}}, "HSE06": {"rho_lambda_1e-16_ohm_m2": {"along a": 16.6, "along c": 10.2, "mean": 13.7}, "mean_speed_1e5_m_s": 10.4, "ballistic_conductance_1e15_S_m2": {"(001)": 0.648, "(100)": 0.474, "(110)": 0.494, "(101)": 0.591, "(111)": 0.563}}, "r²SCAN with spin–orbit coupling": {"rho_lambda_1e-16_ohm_m2": {"along a": 19.3, "along c": 11.7, "mean": 15.8}, "mean_speed_1e5_m_s": 7.81, "ballistic_conductance_1e15_S_m2": {"(001)": 0.55, "(100)": 0.413, "(110)": 0.417, "(101)": 0.513, "(111)": 0.487}}}, "at_0_K": {"Hall_coefficient_1e-10_m3_C": {"r²SCAN": {"equal_mean_free_paths": {"field along a": 1.54, "field along c": 7.95, "mean": 3.68}, "equal_relaxation_times": {"field along a": 2.34, "field along c": 7.18, "mean": 3.95}}}, "largest_change_of_a_component_with_finer_meshes_and_sheets_in_r²SCAN": {"equal_mean_free_paths": {"1e-10_m3_C": 0.018, "percent_of_the_largest_component": 0.2}, "equal_relaxation_times": {"1e-10_m3_C": 0.027, "percent_of_the_largest_component": 0.4}}}, "copper_calculated_likewise": {"Hall_coefficient_at_295_K_1e-10_m3_C": {"with_the_phonons'_scattering": {"r²SCAN": -0.399, "PBEsol": -0.389, "RPBE": -0.477}, "equal_mean_free_paths": {"r²SCAN": -0.357, "PBEsol": -0.358, "LAK": -0.35, "HSE06": -0.375}, "equal_relaxation_times": {"r²SCAN": -0.452, "PBEsol": -0.453, "LAK": -0.444, "HSE06": -0.472}}, "transverse_magnetoresistance_at_100_T_nm_percent": {"r²SCAN": 0.027, "PBEsol": 0.027, "LAK": 0.027, "HSE06": 0.028}}, "structure_in_r²SCAN": {"conventional_cell": {"lengths_A": [4.0411, 4.0411, 3.7763], "angles_deg": [90.0, 90.0, 90.0]}, "primitive_vectors_A": [[4.0411, 0.0, 0.0], [0.0, 4.0411, 0.0], [0.0, 0.0, 3.7763]], "fractional_sites": [["Pt", 0.0, 0.5, 0.5], ["Pt", 0.5, 0.0, 0.5], ["Cu", 0.0, 0.0, 0.0], ["In", 0.5, 0.5, 0.0]]}, "run_times": ["r²SCAN relaxation of the crystal, with a search for lower electronic states, in our DFT code (4 atoms): 52 s on 32 vCPUs (AMD EPYC).", "r²SCAN Fermi sheets at 295 K, with their orbits in a magnetic field, in our DFT code, in which at least one calculation stopped for want of memory: 36 s on 16 vCPUs (AMD EPYC).", "r²SCAN Fermi sheets at 295 K, with their orbits in a magnetic field, in our DFT code (4 atoms): 36 s on 16 vCPUs (AMD EPYC).", "r²SCAN Fermi sheets at 0 K, with their orbits in a magnetic field, in our DFT code, 2 runs (4 atoms): 46 s each on 16 vCPUs (AMD EPYC 9755, Intel Xeon).", "PBEsol Fermi sheets at 295 K, with their orbits in a magnetic field, in our DFT code (4 atoms): 250 s on 16 vCPUs (Intel Xeon).", "LAK Fermi sheets at 295 K, with their orbits in a magnetic field, in our DFT code, in which at least one calculation stopped for want of memory: 52 s on 16 vCPUs (AMD EPYC 9755).", "LAK Fermi sheets at 295 K, with their orbits in a magnetic field, in our DFT code (4 atoms): 37 s on 16 vCPUs (Intel Xeon).", "HSE06 Fermi sheets at 295 K, with their orbits in a magnetic field, in our DFT code, in which at least one calculation stopped for want of memory: 37 s on 16 vCPUs (AMD EPYC).", "HSE06 Fermi sheets at 295 K, with their orbits in a magnetic field, in our DFT code (4 atoms): 32 s on 16 vCPUs (AMD EPYC).", "r²SCAN with spin–orbit coupling Fermi sheets at 295 K, with their orbits in a magnetic field, in our DFT code (4 atoms): 134 s on 16 vCPUs (AMD EPYC).", "r²SCAN phonons and their Hall coefficient, in our DFT code (4 atoms): 1,366 s on 32 vCPUs (Intel Xeon).", "PBEsol relaxation of the crystal, with a search for lower electronic states, in our DFT code (4 atoms): 30 s on 32 vCPUs (AMD EPYC).", "PBEsol phonons and their Hall coefficient, in our DFT code (4 atoms): 323 s on 32 vCPUs (AMD EPYC).", "RPBE relaxation of the crystal, with a search for lower electronic states, in our DFT code (4 atoms): 32 s on 32 vCPUs (AMD EPYC).", "RPBE phonons and their Hall coefficient, in our DFT code (4 atoms): 326 s on 32 vCPUs (AMD EPYC).", "r²SCAN Fermi sheets at 295 K, for the sum over their triangles, in our DFT code (4 atoms): 39 s on 16 vCPUs (Intel Xeon).", "LAK Fermi sheets at 295 K, for the sum over their triangles, in our DFT code (4 atoms): 14 s on 16 vCPUs (AMD EPYC).", "HSE06 Fermi sheets at 295 K, for the sum over their triangles, in our DFT code (4 atoms): 240 s on 16 vCPUs (AMD EPYC)."]}